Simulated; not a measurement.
{"formula": "TaN", "space_group": "P-6m2", "property": "dilute substitutional solute", "of": {"solute": "Ba", "on_the_site_of": "Ta"}, "method": {"name": "r²SCAN supercell, relaxed in a fixed cell and corrected for its strain", "program": "dft", "known_error": "In pure non-magnetic metals, plain r²SCAN missed 22 measured heats of solution by 0.13 eV on average and up to 0.5, 32 changes of volume by 0.6 Å³ and up to 3.8, with transition metals' the worst, and 18 bindings with a vacancy by 0.07 eV and up to 0.2, and all three heats at saturation were 0.3 to 0.7 eV too high; no compound was checked."}, "notes": ["One atom of Ba took the place of one of Ta in a supercell of 64 atoms that repeats every 9.7 Å, and the atoms were relaxed in the fixed cell.", "No site between the atoms was calculated. Each relaxation kept its starting symmetry, so a lower form with less would have been missed. Zero-point motion and the entropy of vibrations are left out.", "The values leave out spin–orbit coupling.", "The remaining notes are on the crystal's structure and ground state.", "A real form can lie above another if it is made at high pressure or temperature. DFT can also misrank two forms, as r²SCAN puts rutile above anatase, and hcp Co above bcc."], "structure": {"cell": {"a": 2.936, "c": 2.885}, "sites": [["Ta", "1a", 0, 0, 0], ["N", "1d", "1/3", "2/3", 0.5]], "relaxed_in": "r²SCAN", "starting_structure": "a measured one from the Crystallography Open Database"}, "values": {"replaces": "Ta", "heat_of_solution_from_its_element_eV": 6.97, "chemical_potential_of_the_replaced_atom_for_that_heat_from_its_element_eV": -1.59, "heat_of_solution_at_saturation_eV": 8.51, "change_of_volume_Å3_per_solute_atom": 12.8, "strongest_binding_with_a_neighbouring_vacancy_that_is_not_rare_at_that_chemical_potential_eV": 2.17, "that_vacancy_is_of": "Ta"}, "ground_state": {"method": "r²SCAN", "program": "dft", "energy_above_hull_meV_per_atom": 22, "magnetic_order": "none"}, "notes_on_the_results": {"notes": ["Its heat of solution on Ta is 6.97 eV, counted from bcc Ba (space group Im-3m). That is for the growth of the host that favours the solute most, with a chemical potential, counted from the element at 0 K, of −1.59 eV for Ta, in equilibrium with solid Ta₃N₅ from the Materials Project. At saturation the heat on Ta is 8.51 eV, with chemical potentials, counted from the elements at 0 K, of −0.38 eV for Ba and −0.43 eV for Ta, in equilibrium with solid Ba₂TaN₃ from the Materials Project. The higher that is, the less dissolves there. The other elements' sites weren't calculated, and may be cheaper.", "Relaxing moves the nearest atoms: 6 N by 0.21 Å outwards on average. By the cell's stress and the host's bulk modulus, each atom of Ba would swell the crystal by 12.8 Å³, or 119% of a mean atom's volume. For the fixed cell's strain, 0.18 eV has been taken off its energy there. For so large a misfit, larger cells changed the heats by up to 0.2 eV in our tests. The Ba itself has next to no moment. The cell has a net moment of 1.07 μB. The heat is that of this magnetic state, though a real metal may screen such moments, and the functional may overstate them.", "Its binding energy with a vacancy of Ta at 2.88 Å is 2.17 eV, so they attract. There the Ba, which is on Ta, moves 0.38 Å towards the empty site. With other neighbours it is 2.28 eV for N at 2.23 Å and 1.61 eV for Ta at 2.94 Å. Each is counted from the solute and the vacancy in cells of their own, with every cell corrected for its strain. A lone vacancy takes 2.11 eV on Ta and 4.17 eV on N, in the growth for which the heat of solution is given. A kind that takes over 0.3 eV more than the cheapest is rare, and its binding doesn't count.", "The remaining notes are on the crystal's structure and ground state.", "The crystal lies 22 meV per atom above another structure of this formula, a measured one (COD 2106407) in space group P-62m."]}, "run_times": {"this_property": ["Choice of a supercell: 3 s on 16 vCPUs (Intel Xeon).", "r²SCAN single point, 3 runs (2 atoms, 6,912 k-points): 11 to 13 s each on 4 vCPUs (Intel Xeon), summing to 36 s.", "r²SCAN single point, 12 runs: from 62 s (63 atoms, 3×3×3 k-mesh, spin-polarised) to 9.3 min (63 atoms, 6×6×6 k-mesh, spin-polarised) on 16 vCPUs (AMD EPYC), summing to 37 min.", "r²SCAN relaxation in a fixed cell, 15 runs (3×3×3 k-mesh): from 36 s (64 atoms, 4 steps) to 2.6 min (63 atoms, spin-polarised, 5 steps) on 16 vCPUs (AMD EPYC), summing to 18 min.", "Together these used 15 vCPU-hours.", "Its runs, timed or not, include those on the perfect crystal, but not any shared ones behind its elements' energies and its competing phases."]}}